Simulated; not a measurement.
{"formula": "Zr3Ru4Al", "space_group": "R-3m", "property": "optical response and colour of a metal", "method": {"name": "r²SCAN", "program": "dft", "known_error": "In our tests on 21 metals, its reflectance near 633 nm missed the measured one by 4 percentage points in the median, but by 19 to 28 in copper, TiN and AuAl₂, and in an earlier test by 38 in VN."}, "notes": ["The spectrum is that of independent particles, without local fields or spin–orbit coupling. The free electrons' damping isn't calculated, but taken as 0.1 eV. The transitions between bands are smeared by 0.1 eV, and their lifetimes, which would smooth peaks and dips, are left out.", "A reflectance is a flat surface's at normal incidence, and the colour is that of its mirror reflection in daylight. They and ε are means over polarisations. The film is free-standing and has that mean ε, and the sunlight is AM1.5G. The sphere is far smaller than the wavelength, and a value for a range is a mean over photon energy. The dip is the lowest clear local minimum from 390 to 750 nm, and its place is only rough.", "The lowest plasmon is taken as the first energy at which ε₁ rises through zero with an ε₂ under 2, or under 5 if that zero is sharp. The strongest peak of energy loss can lie far higher. Over 8 eV ε₁ often grazes zero, so the plasmon can be many eV wide, and another zero could have counted. Its energy hasn't been tested against measurement."], "caution": "The crystal's structure or ground state is in some doubt; see the notes after the results.", "structure": {"cell": {"a": 4.52, "c": 22.154}, "sites": [["Zr", "3a", 0, 0, 0], ["Zr", "6c", 0, 0, 0.2448], ["Ru", "6c", 0, 0, 0.1245], ["Ru", "6c", 0, 0, 0.3759], ["Al", "3b", 0, 0, 0.5]], "relaxed_in": "r²SCAN", "starting_structure": "a guess, made by putting other elements into another crystal's structure, and relaxing or resizing it with learned potentials"}, "values": {"unscreened_plasma_energy_of_free_electrons_eV": 4.15, "least_unscreened_plasma_energy_over_polarisations_eV": 4.05, "polarisation_of_plasmon_and_onset": "none, as they are those of the mean ε", "lowest_plasmon_eV": 14.47, "interband_onset_eV": null, "reflectance_percent": {"450 nm": 51, "550 nm": 50, "633 nm": 48, "650 nm": 48}, "permittivity_at_633_nm": {"ε1": 13, "ε2": 20}, "dip_in_reflectance": {"wavelength_nm": 690, "reflectance_percent": 47}, "interband_ε2": {"0.5 eV": 32, "0.75 eV": 19, "1 eV": 14, "1.25 eV": 23, "1.5 eV": 28, "2 eV": 20, "3 eV": 23, "5 eV": 15}, "colour_CIELAB": {"L*": 76, "a*": 0, "b*": -1, "C*": 1}, "sunlight_absorbed_by_an_opaque_piece_percent": 48, "daylight_through_a_10_nm_film_percent": 20, "width_of_hyperbolic_range_eV": 0.0, "absorption_of_a_small_sphere_in_water_um2_per_um3": {"400 to 700 nm": 8.3, "700 to 1350 nm": 4.2}, "mean_interband_ε2_from_800_to_2500_nm": 21}, "ground_state": {"method": "r²SCAN", "program": "dft", "energy_above_hull_meV_per_atom": 0, "magnetic_order": "none"}, "notes_on_the_results": {"notes": ["The free electrons' plasma energy is 4.15 eV (4.1 across c and 4.3 along c). The mean ε₁ first rises through zero at 0.82 eV, but with an ε₂ of 21 that is too damped to count as a plasmon. The lowest zero that is sharp, or has little loss, is the plasmon at 14.47 eV.", "Up to 8 eV, the mean ε₂ of the transitions between bands has local peaks of 33 at 0.5 eV, 31 at 1.4 eV and 24 at 3.8 eV. It is already over 1 at 0.3 eV, the lowest energy that is looked at, so no onset is given. A clear window, in which it stays under 1 just above the plasmon, is looked for only where the plasmon lies under 5 eV.", "Between 0.5 and 5 eV, a small sphere of it in water absorbs with its most prominent peak at 0.91 eV, where its cross-section for each volume is 4.6 μm² per μm³ and ε is 3.8 + 17i for the polarisation that absorbs most. By 5 eV that cross-section has risen further, to 35. The sphere's plasmon needs ε₁ near −3.5 and a small ε₂.", "From 3.95 eV to 4.03 eV, ε₁ is negative for one polarisation and positive for another. But to count as hyperbolic it has to be larger in size than ε₂ in both, and no such range is 0.05 eV wide. Within that stretch it comes nearest at 4.00 eV, where ε is −0.54 + 23i across c and 0.52 + 23i along c.", "The remaining notes are on the crystal's structure and ground state.", "Learned potentials relaxed some other structures of this formula and put them higher, and DFT didn't calculate them, so one may still be lower."]}, "run_times": {"this_property": ["r²SCAN single point with independent-particle optics (8 atoms, 500 k-points, 75 empty bands): 57 min on 4 vCPUs (AMD EPYC)."]}}